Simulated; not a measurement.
{"formula": "Ba2Zn7F18", "space_group": "P-1", "property": "lattice thermal conductivity", "of": {"temperature_K": 300}, "method": {"name": "the phonons' Boltzmann equation with three-phonon, four-phonon and isotope scattering, and wave-like tunnelling between branches, on forces from r²SCAN", "program": "The DFT code, phono3py 4.13 and FourPhonon 1.3, with our own scripts for the force constants", "known_error": "In our test of r²SCAN near 300 K on 7 crystals with such strongly damped phonons, it was typically a factor of 1.4 from the measured value, and mostly too low."}, "notes": ["The conductivity is a mean over directions, for the perfect lattice as it is at 0 K, whether or not that survives to this temperature.", "The force constants were fitted to the forces in 142 randomly displaced supercells, with Born charges found by perturbation theory with r²SCAN.", "The strongest bonds set the cubic forces' share, which says little of a loosely held atom.", "The carriers' medians are weighted by the heat that each mode carries, and that of the free path needn't be the product of the other two. These medians follow whichever modes still carry the heat, so more scattering can raise them.", "Branches are counted from the lowest at each wavevector.", "The phonons' mesh has 245 wavevectors, and a listed mode's share of the heat is that of all its equivalent wavevectors together. The modes nearest Γ also stand for the longer waves that the mesh misses, so their shares, and those of the lowest frequencies, depend on the mesh.", "Tunnelling between branches is in the conductivity, and is left out of the shares of the heat and of the medians.", "The grains' walls are taken to scatter every phonon. The values by axis within one grain have the bulk crystal's tunnelling.", "An element's sites are numbered in the order in which the structure lists them.", "Wavevectors q are in the reciprocal axes of the conventional cell.", "The remaining notes are on the crystal's structure and ground state.", "The gap of a halide in r²SCAN is typically 25 to 35% too narrow, by our tests."], "caution": "Some of these results are doubtful; see the notes after them.", "values": {"conductivity_W_per_m_K": 1.8, "conductivity_by_axis_W_per_m_K": {"a": 1.8, "b": 1.9, "c": 1.8}, "principal_conductivities_W_per_m_K": [1.7, 1.9, 1.9], "isotopically_pure_conductivity_W_per_m_K": 1.8, "conductivity_in_100_nm_grains_W_per_m_K": 1.6, "conductivity_by_axis_within_one_100_nm_grain_W_per_m_K": {"a": 1.5, "b": 1.6, "c": 1.6}, "frequency_below_which_heat_is_carried_in_100_nm_grains_cm-1": {"50%": 49, "90%": 177}, "percent_of_heat_by_the_lowest_three_branches_in_100_nm_grains": 72, "lattice_thermal_diffusivity_mm2_per_s": 0.64, "isochoric_heat_capacity_MJ_per_m3_K": 2.88, "heat_carriers": {"median_free_path_nm": 18, "median_speed_km_per_s": 2.3, "median_lifetime_ps": 6.1, "percent_of_heat_capacity_that_carries_half_the_heat": 0.47}, "frequency_below_which_heat_is_carried_cm-1": {"50%": 42, "90%": 141}, "percent_of_heat_by_frequency_cm-1": {"0 to 50": 59, "50 to 100": 27, "100 to 150": 5, "150 to 200": 2, "200 to 250": 2, "250 to 300": 2, "over 300": 3}, "percent_of_heat_by_branch": {"1": 27, "2": 29, "3": 22, "4": 2, "5": 2, "6": 1, "7 to 81": 18}, "modes_that_carry_the_most_heat": [{"branch": 3, "at": "q = (1/7, 0, 0)", "equivalent_wavevectors": 2, "frequency_cm-1": 37, "speed_km_per_s": 4.7, "lifetime_ps": 11, "percent_of_heat": 3.0}, {"branch": 3, "at": "q = (0, 1/7, 0)", "equivalent_wavevectors": 2, "frequency_cm-1": 35, "speed_km_per_s": 4.6, "lifetime_ps": 11, "percent_of_heat": 2.9}, {"branch": 3, "at": "q = (0, 0, 1/5)", "equivalent_wavevectors": 2, "frequency_cm-1": 40, "speed_km_per_s": 4.3, "lifetime_ps": 8.9, "percent_of_heat": 2.9}, {"branch": 3, "at": "q = (1/7, −1/7, 0)", "equivalent_wavevectors": 2, "frequency_cm-1": 38, "speed_km_per_s": 4.7, "lifetime_ps": 9.3, "percent_of_heat": 2.7}, {"branch": 2, "at": "q = (1/7, 0, 0)", "equivalent_wavevectors": 2, "frequency_cm-1": 20, "speed_km_per_s": 2.5, "lifetime_ps": 26, "percent_of_heat": 2.2}, {"branch": 2, "at": "q = (1/7, −1/7, 0)", "equivalent_wavevectors": 2, "frequency_cm-1": 21, "speed_km_per_s": 2.6, "lifetime_ps": 25, "percent_of_heat": 2.2}, {"branch": 2, "at": "q = (0, 1/7, 0)", "equivalent_wavevectors": 2, "frequency_cm-1": 19, "speed_km_per_s": 2.6, "lifetime_ps": 25, "percent_of_heat": 2.1}, {"branch": 2, "at": "q = (0, 0, 1/5)", "equivalent_wavevectors": 2, "frequency_cm-1": 23, "speed_km_per_s": 2.5, "lifetime_ps": 18, "percent_of_heat": 2.0}], "heat_capacity_weighted_anharmonic_linewidth_percent_of_frequency": 4.7, "cubic_forces_at_classical_thermal_displacements_percent_of_harmonic": 23, "four_phonon_percent_of_heat_carrying_phonons_scattering": 7, "tunnelling_percent_of_conductivity": 32}, "structure": {"cell": {"a": 7.015, "b": 7.298, "c": 7.484, "alpha": 94.25, "beta": 92.98, "gamma": 116.28}, "sites": [["Ba", "2i", 0.3152, 0.689, 0.1316], ["Zn", "1a", 0, 0, 0], ["Zn", "2i", 0.1792, 0.3804, 0.6941], ["Zn", "2i", 0.1913, 0.8717, 0.6794], ["Zn", "2i", 0.391, 0.2693, 0.3773], ["F", "2i", 0.0803, 0.283, 0.9299], ["F", "2i", 0.0925, 0.126, 0.263], ["F", "2i", 0.101, 0.6048, 0.7832], ["F", "2i", 0.1107, 0.7736, 0.4244], ["F", "2i", 0.2835, 0.0093, 0.9442], ["F", "2i", 0.2994, 0.1769, 0.6227], ["F", "2i", 0.3194, 0.5119, 0.4726], ["F", "2i", 0.4797, 0.561, 0.8233], ["F", "2i", 0.4982, 0.9264, 0.6838]], "relaxed_in": "r²SCAN", "starting_structure": "a measured one from the Crystallography Open Database"}, "ground_state": {"method": "r²SCAN", "program": "dft", "energy_above_hull_meV_per_atom": 0, "magnetic_order": "none"}, "notes_on_the_results": {"notes": ["The direction of the lowest principal value lies 40° from the normal to b and c.", "The conductivity would be 6% higher without four-phonon scattering, and unchanged in the relaxation-time approximation.", "Our own correction for the longest sound waves, which phono3py's mesh samples poorly, gives 12% of the conductivity.", "Tunnelling isn't calculated again for the mean values without four-phonon scattering, with one isotope of each element and in grains, but is held at 0.58 W/(m K).", "By the fitted force constants, the lowest optical mode at Γ is 70 cm⁻¹, with 88% of its kinetic energy on Ba; and the lowest mode of the waves that double the cell, at q = (0, 0, 1/2), is 49 cm⁻¹, moving the atoms mostly along b, with 40% of its kinetic energy on Ba, 39% on Zn (13% on Zn2 and 10% on Zn1) and 22% on F.", "At 300 K its phonons are strongly damped. Heat then also shifts their frequencies, which is left out, and can change the value by a third or more.", "A separate calculation of its harmonic spectrum, by frozen waves, found no imaginary mode at its own wavevectors."]}, "run_times": {"this_property": ["Drawing of randomly displaced supercells: 7 s on 4 vCPUs (Intel Xeon).", "r²SCAN single point, 142 runs: from 9 s (81 atoms, 4 k-points) to 44 s (135 atoms, 2×2×2 k-mesh) on 16 vCPUs, summing to 45 min.", "r²SCAN single point, 4 runs (81 atoms, 2 k-points): 15 to 22 s each on 4 vCPUs (AMD EPYC), summing to 76 s.", "r²SCAN DFPT permittivity and Born charges with their ground state (27 atoms, 36 k-points, further k-points of its own for the field's response): 30 s on 16 vCPUs (AMD EPYC).", "phono3py and FourPhonon, phonon Boltzmann transport with three-phonon scattering and randomly sampled four-phonon processes, after a fit of force constants to given forces (27 atoms, 245 three-phonon q-points): 29 min on 16 vCPUs (AMD EPYC).", "Together these used 20 vCPU-hours."]}}